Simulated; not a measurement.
{"formula": "TbBi2O4Br", "space_group": "P4/mmm", "property": "point defect", "of": {"defect": "N on O's site"}, "method": {"name": "r²SCAN supercell at one k-point, searched from several starting structures in PBEsol, corrected for its size, and set against HSE06's band edges", "program": "VASP 6.6.1, with our DFT code for the band edges and the permittivity, and pydefect 0.10.1 for the correction", "known_error": "Twenty-four acceptors' levels were 0.26 eV from measured ones on average, and mostly too deep; formation energies were 0.5 eV off for Schottky and Frenkel pairs, nearly all in halides, and a like calculation of neutral oxygen vacancies was 0.8 eV off."}, "notes": ["Charges from +3 to −1 were calculated, in a supercell of 64 atoms whose images lie 11.0 Å apart. There, at one mean-value k-point, away from Γ, VASP relaxed 16 defect structures with PBEsol, and then, with r²SCAN, the best at each charge that the defect held. A relaxation stops, often at its first step in the second functional, once it is predicted to gain under 4 meV more in the first or 8 meV in the second, and that gain is counted. One that runs out of steps may have up to 50 meV left. The size correction (after Kumagai and Oba) uses a static permittivity of 16 to 28 by axis.", "The competing phases have Tb only as trivalent, so a real phase with another valence could raise the defect's least cost.", "A real Tb ion may take a hole itself, and turn tetravalent, so a state or level that has holes on other atoms may not be real.", "Br₂, N₂ and O₂ are taken as no richer than at 1000 K and 1 bar, and all else is at 0 K.", "Each charge's spin was chosen at a k-point that splits degenerate levels, and in PBEsol unless another came close there, so a higher one may be the true one. Only the nearest neighbours are listed, so longer bonds may be left out.", "The remaining notes are on the crystal's structure and ground state.", "Tb is calculated as trivalent, with its 4f electrons held in the core, so their moment and levels are left out. Its PAW file is pslibrary's, regenerated with an added f projector that was set by agreement with VASP.", "Tb's filled 4f level can really lie above the anions' bands, and narrow the gap greatly.", "The gap in r²SCAN is typically 20 to 30% too narrow, by our tests.", "With spin–orbit coupling a gap in r²SCAN is usually too narrow, so it needn't be nearer the real one than the gap without.", "The ground state's values with spin–orbit coupling are our DFT code's without it, plus the changes that VASP finds in r²SCAN, since our DFT code can't add it with our PAW files that hold 4f electrons in the core."], "caution": "Some of these results are doubtful; see the notes after them.", "structure": {"cell": {"a": 3.886, "c": 9.265}, "sites": [["Tb", "1a", 0, 0, 0], ["Bi", "2h", 0.5, 0.5, 0.2683], ["O", "4i", 0, 0.5, 0.1497], ["Br", "1b", 0, 0, 0.5]], "relaxed_in": "r²SCAN", "starting_structure": "a measured one from the Crystallography Open Database"}, "values": {"host_band_gap_eV": 2.27, "stable_charges": null, "transition_levels": [{"charges": "+3/+2", "above_valence_band_eV": 0.93, "below_conduction_band_eV": 1.34}, {"charges": "+2/+1", "above_valence_band_eV": null, "below_conduction_band_eV": null}, {"charges": "+1/0", "above_valence_band_eV": null, "below_conduction_band_eV": null}, {"charges": "0/-1", "above_valence_band_eV": 1.26, "below_conduction_band_eV": 1.02}], "formation_energy_with_fermi_level_at_valence_band_top_eV": {"+3": 0.25, "+2": 1.18, "+1": null, "0": 3.41, "-1": 4.67}, "formation_energy_with_fermi_level_in_mid_gap_eV": null, "growth_for_these_energies": {"favours_the_defect": "most", "chemical_potentials_from_elements_at_0_K_eV": {"N": -1.03, "O": -2.56}, "in_equilibrium_with": ["elemental Bi", "N₂ gas at 1000 K and 1 bar", "solid TbOBr (structure by analogy)"]}, "unpaired_electrons": {"+3": 2, "+2": 1, "+1": 0, "0": 1, "-1": 0}, "capture_of_a_carrier": {"charge_before": -1, "captures": "hole", "zero_phonon_line_eV": 1.26, "relaxation_energy_eV": 0.87, "mean_phonon_energy_meV": 25, "huang_rhys_factor": 35.3, "classical_barrier_to_nonradiative_capture_eV": 0.04, "emission_peak_if_radiative_eV": null, "emission_width_at_300_K_eV": null}}, "ground_state": {"method": "r²SCAN", "program": "our DFT code", "energy_above_hull_meV_per_atom": 0, "magnetic_order_without_4f_moments": "none"}, "notes_on_the_results": {"notes": ["Aligned by the mean electrostatic potential, HSE06's valence-band top lies 0.41 eV below r²SCAN's, and its conduction-band bottom 0.13 eV above r²SCAN's, whose gap is 1.74 eV with the supercell's settings. These values leave out spin–orbit coupling, which narrows the ground state's gap by 0.18 eV. The 4f electrons of Tb are held in the core, so any band edge, level or trapping that they would bring is left out. Unless it is said below, a deep level stays put while those edges move, so its depth changes by that edge's shift.", "At a charge of −1, it has 2 Bi at 2.16 Å and 2 Tb at 2.35 Å, where O had 2 Bi at 2.23 Å and 2 Tb at 2.39 Å. At a charge of 0, with one unpaired electron and 64% of the atoms' spin on one N, it has 2 Bi at 2.23 Å and 2 Tb at 2.50 Å, where O had 2 Bi at 2.23 Å and 2 Tb at 2.39 Å. At a charge of +2, with one unpaired electron and 62% of the atoms' spin on one N, it has 1 O at 1.35 Å, 1 Bi at 2.21 Å and 1 Tb at 2.37 Å, where O had 2 Bi at 2.23 Å and 2 Tb at 2.39 Å (of which 1 Tb is now 3.65 Å away and 1 Bi is now 3.56 Å away), and lies 1.5 Å off the site. At a charge of +3, with two unpaired electrons and 80% of the atoms' spin on one N and one O, it has 1 O at 1.27 Å, 1 Bi at 2.34 Å and 1 Tb at 2.52 Å, where O had 2 Bi at 2.23 Å and 2 Tb at 2.39 Å (of which 1 Tb is now 3.72 Å away and 1 Bi is now 3.49 Å away), and lies 1.5 Å off the site, and one Bi atom has moved 0.8 Å away from the defect's site.", "At a charge of +1 it or the atoms near it can rearrange, but the best such structure that was found misses being stable by 0.41 eV where it comes nearest: it has 1 O at 1.51 Å, 2 Bi at 2.33 Å and 2 Tb at 2.38 Å, where O had 2 Bi at 2.23 Å and 2 Tb at 2.39 Å, and lies 0.5 Å off the site, and one O atom has moved 0.8 Å towards the defect's site.", "At a charge of −1 the defect can capture a hole from the valence-band top, which frees 1.26 eV. The atoms then move, by 3.4 amu^½ Å in mass-weighted distance, and give 0.87 eV to phonons, so the emission peaks at 0.39 eV. Of that relaxation, 0.26 eV is the correction for the cell's size, mostly for the ions' polarisation beyond it. The motion and its forces are only those within the cell. By the forces that set off that motion, the phonons' mean energy is 25 meV, and so the Huang–Rhys factor is 35. That makes the band 0.34 eV wide at half its height in the cold, and 0.52 eV at 300 K. The two states' parabolas cross 0.04 eV up, which is the classical barrier to capture without light. Any error in HSE06's gap passes into these energies. Stiff modes rule the phonons' mean energy, so the Huang–Rhys factor is a lower bound. By these energies so much of what the capture frees goes to phonons that it would hardly give light, so its peak and width are only for information. In our tests in GaN, this method's emission peaks were 0.15 to 0.9 eV too low.", "The closed shell at a charge of +1 came out unstable beside a stable open one, from whose structure it wasn't started. So a lower form or spin of it may have been missed, and its energy and levels aren't settled. That charge may be the lowest in mid-gap, so the energy there isn't settled.", "These numbers aren't settled, and are only for information. The charges that came out stable are +3, +2, 0 and −1. With the Fermi level at the valence-band top, the formation energy came out at 2.71 eV at a charge of +1. Counted from the valence-band top, the runs put the level (+2/0) at 1.12 eV. In mid-gap the formation energy came out at 3.41 eV.", "The remaining notes are on the crystal's structure and ground state.", "The ground state's band edges weren't searched for again with spin–orbit coupling, so its gap with that may be too wide."]}, "run_times": {"this_property": ["Our DFT code, r²SCAN single point, 2 runs (8 atoms): 11 s (72 k-points) and 13 s (256 k-points) on 4 vCPUs (Intel Xeon).", "Our DFT code, HSE06 single point with band energies (8 atoms, 72 k-points, bands at 2 k-points): 33 s on 16 vCPUs (Intel Xeon).", "Our DFT code, r²SCAN single point with band energies (8 atoms, 128 k-points, bands at 4 k-points): 14 s on 4 vCPUs (Intel Xeon).", "Our DFT code, r²SCAN DFPT Γ-point phonons, permittivity and Born charges with their ground state (8 atoms, 100 k-points, 400-point k-mesh for the field's response in a reduced basis, 1,176-point k-mesh for the sum of the electric susceptibility): 80 s on 16 vCPUs (AMD EPYC).", "pydefect, finite-size charge corrections, 18 runs: 1 to 2 s each on 4 vCPUs (AMD EPYC), summing to 35 s.", "Its runs, timed or not, include those on the perfect crystal, and any on an element, but not those behind its hull of competing phases."]}}